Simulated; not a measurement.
{"defect": "Ga in place of P (an antisite)", "place": "6.3 Å into the In₀.₅Ga₀.₅P from interface 1, the (001) interface of GaAs under In₀.₅Ga₀.₅P", "stack": "In₀.₅Ga₀.₅P on GaAs(001)", "series": ["Ga on the P site of In₀.₅Ga₀.₅P in a stack of In₀.₅Ga₀.₅P on GaAs(001), by its depth at interface 1, the (001) interface of GaAs under In₀.₅Ga₀.₅P"], "model": "The clean cell has 192 atoms and is 11.3 × 11.3 Å in the plane. It repeats 18 Å of GaAs and 16 Å of In₀.₅Ga₀.₅P, with no vacuum. The cell is a coherent (001) superlattice of 18 Å of GaAs and 16 Å of In₀.₅Ga₀.₅P, with GaAs's r²SCAN lattice constant in the plane (a = 5.668 Å). The In₀.₅Ga₀.₅P is compressed by 0.2%. An alloy is ordered, so that each site's four neighbours have their sublattice's mean composition, and its band edges differ somewhat from a random one's. Both interfaces have Ga–P bonds. It was built from the ideal lattices, and r²SCAN relaxed its atoms and its period.", "method": "Plane-wave PAW DFT in our DFT code, with waves that fade out about a cutoff of 510 eV and end at 561, the one k-point (¼, ¼, ¼) and 0.01 eV of Gaussian smearing. The meta-GGA r²SCAN and the screened hybrid HSE06 each relaxed all the atoms, at a fixed lattice. The learned potential PET-MAD, which knows no charge, relaxed 46 starts near this site and proposed 10 forms. Rough neutral single points, and then the relaxed states' orbitals, suggested which charges could be stable with the Fermi level between about -0.4 and 1.5 eV on HSE06's scale below. No charge past ±4 was tried, nor past ±2 in a cell that differs from the clean one only by an O atom or an added H. r²SCAN relaxed the likeliest forms, and some that were built by rule, with the charge +4, +3, +2, +1, 0, −1 or −2. In each charge that it held, it also relaxed any new form among the lowest two that another learned potential found from those forms and 32 or more distortions. That search had two rounds, whose starts and forms are counted together, repeats included. The second had more and other distortions, and handed up to twice as many forms to r²SCAN. HSE06 relaxed the lowest of them and further starts, with the charge +2, +1, 0, −1 or −2. Each charge's lowest state was then solved again, in every functional, with a free spin and a search for lower electronic states. A charge counts only if it stays at the defect. Its periodic images are removed by this study's own solution of Komsa and Pasquarello's model, with a Gaussian charge and a fitted dipole between layers of calculated permittivity, lined up at the far atoms. As a check, HSE06 relaxed each state again in a cell of twice the area, without that search. A layer's band edges are calculated apart, in the same functional on a k-mesh, and lined up by the potential at its inner atoms. They are the bulk material's, and lack a thin layer's confinement, though a monolayer's are those of the lone sheet. A crystal's have r²SCAN's shift from spin–orbit coupling, which nothing else has, and a glass's lie in the tails of its bands. No energy has vibrations or temperature.", "known_errors": "Against 10 measured levels of dangling bonds at Si and SiC under SiO₂, HSE06 was 0.58 eV off on average (28% of the gap). That failed our check, as it did no better between like cases than predicting no change. On Si its +1/0 levels were on average 0.31 eV too low (28%), and its 0/−1 levels 0.13 eV too high (12%). On SiC those of a C adatom over a second-layer C, which may not be the measured centre, were 2.01 eV too high (62%). Against 46 measured levels of main-group defects in bulk crystals, placed in the middle of such stacks' channels, HSE06 gave a value for 43, and was 0.13 eV off on average (7% of the gap). That missed our marks, but beat predicting no change between like cases. Against 24 measured levels of transition metals placed likewise, HSE06 was 0.18 eV off on average (13% of the gap). That passed our check. Against 7 measured valence offsets of heterojunctions, HSE06 was 0.12 eV off on average (23% of their size). That missed our marks, but beat predicting no change between like cases. HSE06's isotropic hyperfine couplings were a median of 22% from 9 measured ones. That missed our marks, but beat predicting no change between like cases. A 4×4 k-mesh moved r²SCAN's formation energies of seven defects by up to 0.03 eV (about 1%) in a stack on Si that is 12 Å wide, and a Si vacancy's by 0.18 eV (about 5%) in one of 11 Å. The search for forms had one round unless the method says two, and it can miss a lower one, above all in a glass. After one round, a harder search put some charge over 0.1 eV lower in r²SCAN in 18 of 70 random defects, by 0.55 eV on average (19% of those formation energies) and up to 1.3. After two, a third round did so in 8 of 50 others, by 0.47 eV on average (23% of those formation energies) and up to 1.0. A state with fewer than two unpaired electrons had our DFT code's light search for lower electronic states, and its standard one lowered none of 180 such states. In 139 defects, VASP's r²SCAN levels on the same structures differed by 0.02 eV on average (0.8% of the first layer's HSE06 gap).", "notes": ["At a level outside the gap of GaAs, one of the two charges would in time give its carrier to those bands. It stays at the defect here, since this thin cell's gap is wider or its own atoms hold it."], "conventions": "Edges, levels and orbitals count from each functional's own valence edge of GaAs, where that layer comes nearest to the defect. A formation energy has the Fermi level there, and exchanges atoms with α-Ga and black P. A solid element has its r²SCAN structure, a dense k-mesh, and no spin unless it's Cr, Mn, Fe, Co or Ni. A hybrid's energy for a metal is a doubtful zero, as the program often warned there of an unstable state, and its search lowered Co and Ni by 0.1 to 0.3 eV an atom. Atoms keep their numbers in the clean stack. The near atoms' places count from the defect's centre, with z across the layers. Each is at its periodic image nearest that, so a bond may cross the cell's edge. An IAO charge is an atom's charge in our DFT code's intrinsic atomic orbitals. A distortion includes any shift of whole layers against each other, which so small a cell can exaggerate.", "the_site_in_the_clean_stack_in_HSE06": {"atoms": [{"atom": "P137", "bonds_angstrom": ["Ga 2.384", "Ga 2.388", "In 2.525", "In 2.527"], "bond_angles_degrees": [105.5, 109.3, 109.3, 109.4, 109.4, 113.7], "iao_charge": -0.23}]}, "band_edges_eV": {"HSE06": {"GaAs": {"valence": 0.0, "conduction": 1.25}, "In₀.₅Ga₀.₅P": {"valence": -0.36, "conduction": 1.4}}, "HISS": {"GaAs": {"valence": 0.0, "conduction": 1.62}, "In₀.₅Ga₀.₅P": {"valence": -0.39, "conduction": 1.76}}, "TASK": {"GaAs": {"valence": 0.0, "conduction": 1.56}, "In₀.₅Ga₀.₅P": {"valence": -0.33, "conduction": 1.78}}, "r²SCAN": {"GaAs": {"valence": 0.0, "conduction": 0.85}, "In₀.₅Ga₀.₅P": {"valence": -0.31, "conduction": 1.05}}, "G₀W₀ from HSE06, in the bulk crystal, on HSE06's scale, with no like correction to the defect's levels": {"known_error": "G₀W₀'s edges aren't shown to be better than the hybrids'. It has no vertex terms or vibrations, its gap of Si is 1.41 eV, or 26% over the 1.12 measured at room temperature, and a start from r²SCAN made seven crystals' gaps 6 to 15% narrower.", "GaAs": {"valence": -0.58, "conduction": 0.91}, "In₀.₅Ga₀.₅P": {"valence": -0.95, "conduction": 1.04}}}, "lowest held charges as the Fermi level rises through the gap of GaAs": {"HSE06": ["0", "−1", "−2"], "HISS": ["+1", "0", "−1", "−2"], "TASK": ["0", "−1", "−2"], "r²SCAN": ["0", "−1", "−2"]}, "charge_transition_levels": [{"charges": "+2/+1", "eV": {"HSE06": -0.34, "HISS": -0.33, "TASK": -0.42}, "against GaAs": {"under the valence edge": ["HSE06", "HISS", "TASK"]}, "in_HSE06": {"both_charges_can_be_the_lowest": true, "from the edges of GaAs, eV": {"over_valence": -0.34, "under_conduction": 1.59}, "from the edges of In₀.₅Ga₀.₅P, eV": {"over_valence": 0.01, "under_conduction": 1.75}, "at the fixed atoms of charge +2": {"vertical_level_eV": -0.14, "relaxation_energy_eV": 0.21}, "eV in a cell of twice the area": -0.35}}, {"charges": "+1/0", "eV": {"HSE06": -0.09, "HISS": 0.02, "TASK": -0.21, "r²SCAN": -0.21}, "against GaAs": {"under the valence edge": ["HSE06", "TASK", "r²SCAN"], "in the gap": ["HISS"]}, "in_HSE06": {"both_charges_can_be_the_lowest": true, "mass_weighted_distortion_angstrom_root_u": 5.9, "from the edges of GaAs, eV": {"over_valence": -0.09, "under_conduction": 1.34}, "from the edges of In₀.₅Ga₀.₅P, eV": {"over_valence": 0.26, "under_conduction": 1.49}, "at the fixed atoms of charge +1": {"vertical_level_eV": 0.21, "relaxation_energy_eV": 0.3}, "eV in a cell of twice the area": -0.15}}, {"charges": "0/−1", "eV": {"HSE06": 0.54, "HISS": 0.63, "TASK": 0.39, "r²SCAN": 0.29}, "against GaAs": {"in the gap": ["HSE06", "HISS", "TASK", "r²SCAN"]}, "in_HSE06": {"both_charges_can_be_the_lowest": true, "mass_weighted_distortion_angstrom_root_u": 5.3, "from the edges of GaAs, eV": {"over_valence": 0.54, "under_conduction": 0.71}, "from the edges of In₀.₅Ga₀.₅P, eV": {"over_valence": 0.9, "under_conduction": 0.86}, "at the fixed atoms of charge 0": {"vertical_level_eV": 0.86, "relaxation_energy_eV": 0.32}, "at the fixed atoms of charge −1": {"vertical_level_eV": 0.26, "relaxation_energy_eV": 0.28}, "eV in a cell of twice the area": 0.55}}, {"charges": "−1/−2", "eV": {"HSE06": 0.95, "HISS": 1.12, "TASK": 0.91, "r²SCAN": 0.74}, "against GaAs": {"in the gap": ["HSE06", "HISS", "TASK", "r²SCAN"]}, "in_HSE06": {"both_charges_can_be_the_lowest": true, "mass_weighted_distortion_angstrom_root_u": 3.7, "from the edges of GaAs, eV": {"over_valence": 0.95, "under_conduction": 0.3}, "from the edges of In₀.₅Ga₀.₅P, eV": {"over_valence": 1.31, "under_conduction": 0.45}, "at the fixed atoms of charge −1": {"vertical_level_eV": 1.21, "relaxation_energy_eV": 0.26}, "at the fixed atoms of charge −2": {"vertical_level_eV": 0.7, "relaxation_energy_eV": 0.25}, "eV in a cell of twice the area": 0.94}}], "U = E(q+1) + E(q−1) − 2E(q), in eV, by q": {"+1": {"HSE06": 0.25, "HISS": 0.36, "TASK": 0.21}, "0": {"HSE06": 0.63, "HISS": 0.61, "TASK": 0.6, "r²SCAN": 0.5}, "−1": {"HSE06": 0.41, "HISS": 0.5, "TASK": 0.52, "r²SCAN": 0.45}}, "charge_states": [{"charge": "+2", "formation_energy_eV": {"HSE06": 3.01, "HISS": 3.04}, "in_HSE06": {"net_spin_moment_mu_B": 0, "atoms": [{"atom": "Ga193", "bonds_angstrom": {"Ga133": 2.419, "Ga149": 2.534, "In129": 2.978, "In145": 3.039}, "bond_angles_degrees": [92.9, 103.0, 103.5, 108.1, 109.3, 132.8], "iao_charge": 0.05}], "new_bonds_angstrom": {"In129–Ga193": 2.98, "Ga133–Ga193": 2.42, "In145–Ga193": 3.04, "Ga149–Ga193": 2.53}, "largest_move_of_a_host_atom_angstrom": {"within 5 Å": 0.33, "beyond": 0.15}, "localised_orbitals": [{"eV": -0.12, "spin": "both", "filling": 0.0, "share_on_the_near_atoms": 0.69, "largest_shares": {"Ga193": 0.23, "In129": 0.11, "Ga149": 0.07, "P157": 0.06}}, {"eV": 0.3, "spin": "both", "filling": 0.0, "share_on_the_near_atoms": 0.75, "largest_shares": {"Ga193": 0.27, "In145": 0.16, "P153": 0.07, "In129": 0.07}}], "included_correction_for_periodic_images_eV": 0.13, "near_atoms_angstrom": {"Ga193": [-0.01, 0.01, -0.04], "Ga133": [1.03, 1.58, -1.55], "Ga149": [0.92, -1.66, 1.63], "In129": [-2.07, -1.56, -1.51], "In145": [-2.1, 1.5, 1.59], "P157": [2.23, -0.05, 2.8], "P142": [2.25, -2.81, 0.0], "P141": [2.32, 2.88, -0.04], "P125": [2.32, 0.07, -2.89], "P153": [-0.3, 2.77, 2.77], "P122": [-0.27, -2.76, -2.79], "P121": [-0.3, 2.92, -2.93], "P154": [-0.4, -2.98, 2.97], "In147": [3.78, 1.4, 1.4], "In131": [3.8, -1.38, -1.45], "P143": [-3.39, 2.85, -0.06], "P144": [-3.44, -2.88, 0.06]}}, "change of HSE06's formation energy in a cell of twice the area, eV": 0.09}, {"charge": "+1", "formation_energy_eV": {"HSE06": 2.67, "HISS": 2.71, "r²SCAN": 2.63}, "in_HSE06": {"net_spin_moment_mu_B": 1, "atoms": [{"atom": "Ga193", "bonds_angstrom": {"Ga133": 2.405, "Ga149": 2.487, "In129": 2.729, "In145": 3.022}, "bond_angles_degrees": [92.1, 102.8, 106.6, 108.5, 111.9, 128.2], "iao_charge": -0.07}], "new_bonds_angstrom": {"In129–Ga193": 2.73, "Ga133–Ga193": 2.4, "In145–Ga193": 3.02, "Ga149–Ga193": 2.49}, "largest_move_of_a_host_atom_angstrom": {"within 5 Å": 0.28, "beyond": 0.11}, "hirshfeld_spins": {"Ga193": 0.25, "In129": 0.17, "Ga149": 0.09, "P157": 0.06}, "hyperfine_couplings_MHz": [{"atom": "In129", "isotope": "In-115", "isotropic": 490.4, "principal_values": [407.9, 410.8, 652.4]}, {"atom": "Ga149", "isotope": "Ga-69", "isotropic": 126.5, "principal_values": [92.3, 95.0, 192.2]}, {"atom": "Ga193", "isotope": "Ga-69", "isotropic": -10.1, "principal_values": [-110.4, -82.2, 162.3]}, {"atom": "P157", "isotope": "P-31", "isotropic": 81.7, "principal_values": [57.3, 59.1, 128.6]}], "localised_orbitals": [{"eV": 0.17, "spin": "down", "filling": 0.0, "share_on_the_near_atoms": 0.73, "largest_shares": {"Ga193": 0.23, "In129": 0.13, "Ga149": 0.09, "P157": 0.05}}, {"eV": 0.47, "spin": "up", "filling": 0.0, "share_on_the_near_atoms": 0.71, "largest_shares": {"Ga193": 0.26, "In145": 0.2, "P153": 0.07, "P122": 0.05}}, {"eV": 0.58, "spin": "down", "filling": 0.0, "share_on_the_near_atoms": 0.72, "largest_shares": {"Ga193": 0.26, "In145": 0.18, "P153": 0.07, "In129": 0.06}}], "included_correction_for_periodic_images_eV": 0.04, "near_atoms_angstrom": {"Ga193": [-0.07, -0.04, -0.09], "Ga133": [1.01, 1.56, -1.51], "Ga149": [0.96, -1.56, 1.59], "In129": [-2.03, -1.42, -1.4], "In145": [-2.1, 1.49, 1.55], "P142": [2.27, -2.82, 0.01], "P157": [2.3, -0.05, 2.86], "P125": [2.3, 0.07, -2.88], "P141": [2.33, 2.88, -0.04], "P153": [-0.3, 2.75, 2.76], "P122": [-0.32, -2.75, -2.77], "P121": [-0.3, 2.91, -2.92], "P154": [-0.36, -2.94, 2.93], "In147": [3.78, 1.4, 1.4], "In131": [3.79, -1.39, -1.45], "P143": [-3.41, 2.85, -0.07], "P144": [-3.44, -2.88, 0.03]}}, "change of HSE06's formation energy in a cell of twice the area, eV": 0.08}, {"charge": "0", "formation_energy_eV": {"HSE06": 2.57, "HISS": 2.73, "r²SCAN": 2.42}, "in_HSE06": {"net_spin_moment_mu_B": 0, "atoms": [{"atom": "Ga193", "bonds_angstrom": {"Ga133": 2.389, "Ga149": 2.391, "In129": 2.696, "In145": 2.785}, "bond_angles_degrees": [80.6, 108.2, 108.9, 109.2, 110.8, 128.7], "iao_charge": -0.17}], "new_bonds_angstrom": {"In129–Ga193": 2.7, "Ga133–Ga193": 2.39, "In145–Ga193": 2.79, "Ga149–Ga193": 2.39}, "largest_move_of_a_host_atom_angstrom": {"within 5 Å": 0.35, "beyond": 0.17}, "localised_orbitals": [{"eV": 0.84, "spin": "both", "filling": 0.0, "share_on_the_near_atoms": 0.73, "largest_shares": {"Ga193": 0.24, "In145": 0.15, "In129": 0.09, "P153": 0.08}}], "included_correction_for_periodic_images_eV": 0.0, "near_atoms_angstrom": {"Ga193": [0.0, 0.0, 0.0], "Ga133": [1.03, 1.54, -1.51], "Ga149": [1.04, -1.5, 1.54], "In129": [-2.07, -1.19, -1.25], "In145": [-2.11, 1.27, 1.3], "P142": [2.32, -2.86, 0.04], "P125": [2.32, 0.08, -2.88], "P141": [2.34, 2.88, -0.04], "P157": [2.37, -0.07, 2.9], "P153": [-0.35, 2.63, 2.65], "P122": [-0.36, -2.64, -2.66], "P154": [-0.31, -2.91, 2.89], "P121": [-0.3, 2.91, -2.9], "In131": [3.78, -1.4, -1.43], "In147": [3.79, 1.4, 1.41], "P144": [-3.44, -2.86, 0.03], "P143": [-3.44, 2.86, -0.08]}}, "change of HSE06's formation energy in a cell of twice the area, eV": 0.03}, {"charge": "−1", "formation_energy_eV": {"HSE06": 3.11, "HISS": 3.36, "r²SCAN": 2.71}, "in_HSE06": {"net_spin_moment_mu_B": 1, "atoms": [{"atom": "Ga193", "bonds_angstrom": {"Ga133": 2.378, "Ga149": 2.382, "In129": 2.564, "In145": 2.639}, "bond_angles_degrees": [94.3, 108.1, 108.7, 110.0, 111.8, 120.7], "iao_charge": -0.35}], "new_bonds_angstrom": {"In129–Ga193": 2.56, "Ga133–Ga193": 2.38, "In145–Ga193": 2.64, "Ga149–Ga193": 2.38}, "largest_move_of_a_host_atom_angstrom": {"within 5 Å": 0.17, "beyond": 0.07}, "hirshfeld_spins": {"Ga193": 0.25, "In145": 0.2, "In129": 0.09, "P153": 0.08}, "hyperfine_couplings_MHz": [{"atom": "In145", "isotope": "In-115", "isotropic": 1133.6, "principal_values": [1030.3, 1036.0, 1334.3]}, {"atom": "In129", "isotope": "In-115", "isotropic": 590.3, "principal_values": [549.9, 560.7, 660.4]}, {"atom": "P153", "isotope": "P-31", "isotropic": 136.4, "principal_values": [106.8, 109.3, 193.1]}, {"atom": "Ga193", "isotope": "Ga-69", "isotropic": 9.3, "principal_values": [-76.2, -75.9, 180.2]}], "localised_orbitals": [{"eV": 0.15, "spin": "down", "filling": 1.0, "share_on_the_near_atoms": 0.73, "largest_shares": {"Ga193": 0.2, "In129": 0.11, "Ga149": 0.1, "P157": 0.06}}, {"eV": 0.3, "spin": "up", "filling": 1.0, "share_on_the_near_atoms": 0.75, "largest_shares": {"Ga193": 0.22, "In145": 0.15, "P153": 0.08, "P122": 0.07}}, {"eV": 1.18, "spin": "down", "filling": 0.0, "share_on_the_near_atoms": 0.78, "largest_shares": {"Ga193": 0.23, "In145": 0.18, "In129": 0.08, "P153": 0.07}}], "included_correction_for_periodic_images_eV": 0.03, "near_atoms_angstrom": {"Ga193": [-0.2, -0.02, -0.01], "Ga133": [0.98, 1.48, -1.44], "Ga149": [0.98, -1.44, 1.49], "In129": [-1.96, -1.31, -1.35], "In145": [-1.97, 1.36, 1.38], "P142": [2.29, -2.86, 0.03], "P125": [2.29, 0.05, -2.87], "P141": [2.31, 2.87, -0.03], "P157": [2.34, -0.04, 2.9], "P153": [-0.34, 2.78, 2.78], "P122": [-0.36, -2.78, -2.79], "P121": [-0.3, 2.88, -2.89], "P154": [-0.31, -2.89, 2.88], "In131": [3.77, -1.41, -1.43], "In147": [3.78, 1.41, 1.41], "P143": [-3.43, 2.84, -0.03], "P144": [-3.43, -2.86, 0.0]}}, "change of HSE06's formation energy in a cell of twice the area, eV": 0.03}, {"charge": "−2", "formation_energy_eV": {"HSE06": 4.06, "HISS": 4.48, "r²SCAN": 3.45}, "in_HSE06": {"net_spin_moment_mu_B": 0, "atoms": [{"atom": "Ga193", "bonds_angstrom": {"Ga149": 2.362, "Ga133": 2.363, "In145": 2.498, "In129": 2.505}, "bond_angles_degrees": [103.3, 107.9, 108.9, 109.2, 110.3, 116.4], "iao_charge": -0.5}], "new_bonds_angstrom": {"In129–Ga193": 2.51, "Ga133–Ga193": 2.36, "In145–Ga193": 2.5, "Ga149–Ga193": 2.36}, "largest_move_of_a_host_atom_angstrom": {"within 5 Å": 0.06, "beyond": 0.06}, "localised_orbitals": [{"eV": 0.5, "spin": "both", "filling": 1.0, "share_on_the_near_atoms": 0.75, "largest_shares": {"Ga193": 0.21, "In129": 0.13, "Ga149": 0.1, "P157": 0.06}}, {"eV": 0.75, "spin": "both", "filling": 1.0, "share_on_the_near_atoms": 0.78, "largest_shares": {"Ga193": 0.22, "In145": 0.18, "P153": 0.07, "In129": 0.07}}], "included_correction_for_periodic_images_eV": 0.14, "near_atoms_angstrom": {"Ga193": [-0.3, 0.0, 0.02], "Ga133": [0.94, 1.42, -1.42], "Ga149": [0.96, -1.44, 1.41], "In129": [-1.84, -1.37, -1.4], "In145": [-1.86, 1.39, 1.39], "P141": [2.29, 2.86, -0.02], "P125": [2.29, 0.03, -2.88], "P157": [2.3, -0.03, 2.87], "P142": [2.3, -2.89, 0.01], "P121": [-0.31, 2.86, -2.88], "P153": [-0.36, 2.87, 2.86], "P154": [-0.32, -2.87, 2.87], "P122": [-0.33, -2.87, -2.86], "In147": [3.77, 1.41, 1.42], "In131": [3.77, -1.42, -1.43], "P144": [-3.41, -2.84, -0.03], "P143": [-3.43, 2.84, 0.01]}}, "change of HSE06's formation energy in a cell of twice the area, eV": 0.02}], "charges_tried_and_not_held": {"r²SCAN": {"+4": "a hole lay in the stack's own filled states, wholly or in part", "+3": "a hole lay in the stack's own filled states, wholly or in part", "+2": "a hole lay in the stack's own filled states, wholly or in part"}}, "agreement_of_the_functionals": {"formation_energies_of_one_sign": "5 of 5"}, "run_times": ["r²SCAN relaxation in our DFT code (192 atoms): 93 s on 16 vCPUs (AMD EPYC).", "search of the defect's forms with the learned potential PET-MAD, 2 runs (192 atoms): 75 to 110 s each on 16 vCPUs (Intel Xeon).", "r²SCAN single point with a search for lower states in our DFT code (192 atoms): 129 s on 32 vCPUs (AMD EPYC).", "r²SCAN rough single points on the proposed forms in our DFT code, 2 runs (192 atoms): 55 to 216 s each on 16 vCPUs (AMD EPYC 9755, Intel Xeon 6975P-C).", "r²SCAN relaxation in our DFT code, 32 runs (192 atoms): 12 to 42 s each on one H100.", "relaxations with a learned potential, and not DFT, 8 runs (192 atoms): 4 to 8 s each on one shared H100.", "r²SCAN single point with a search for lower states in our DFT code, 4 runs (192 atoms): 14 to 19 s each on one H100.", "HSE06 relaxation in our DFT code (192 atoms): 200 s on 32 vCPUs (AMD EPYC).", "HSE06 single point with a search for lower states in our DFT code (192 atoms): 57 s on one H200.", "HSE06 relaxation in our DFT code, 11 runs (192 to 384 atoms): 17 to 124 s each on one H100.", "HSE06 single point with a search for lower states in our DFT code, 12 runs (192 atoms): 49 to 231 s each on one H100.", "HISS single point with a search for lower states in our DFT code, 5 runs (192 atoms): 66 to 77 s each on one H100.", "HISS single point with a search for lower states in our DFT code (192 atoms): 77 s on one H200.", "TASK single point with a search for lower states in our DFT code, 5 runs (192 atoms): 14 to 32 s each on one H100.", "TASK single point with a search for lower states in our DFT code (192 atoms): 100 s on 32 vCPUs (AMD EPYC)."]}